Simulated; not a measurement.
{"formula": "Mn3Ru", "space_group": "Cmcm", "property": "optical response and colour of a metal", "method": {"name": "r²SCAN", "program": "dft", "known_error": "In our tests on 21 metals, its reflectance near 633 nm missed the measured one by 4 percentage points in the median, but by 19 to 28 in copper, TiN and AuAl₂, and in an earlier test by 38 in VN."}, "notes": ["The spectrum is that of independent particles, without local fields or spin–orbit coupling. The free electrons' damping isn't calculated, but taken as 0.1 eV. The transitions between bands are smeared by 0.1 eV, and their lifetimes, which would smooth peaks and dips, are left out.", "A reflectance is a flat surface's at normal incidence, and the colour is that of its mirror reflection in daylight. They and ε are means over polarisations. The film is free-standing and has that mean ε, and the sunlight is AM1.5G. The sphere is far smaller than the wavelength, and a value for a range is a mean over photon energy.", "These are the figures of the magnetic order that is given, and can change much with that order. The plasma energy and colour can be far off if the moments are false.", "The lowest plasmon is taken as the first energy at which ε₁ rises through zero with an ε₂ under 2, or under 5 if that zero is sharp. The strongest peak of energy loss can lie far higher. Over 8 eV ε₁ often grazes zero, so the plasmon can be many eV wide, and another zero could have counted. Its energy hasn't been tested against measurement.", "The remaining notes are on the crystal's structure and ground state.", "r²SCAN can give a metal moments that are too large, or that the real one lacks, and can choose the wrong order.", "r²SCAN's large moments on Mn made several metals' volumes over 5% too large in our tests."], "caution": "The crystal's structure or ground state is in some doubt; see the notes after the results.", "structure": {"cell": {"a": 5.679, "b": 8.98, "c": 4.354}, "sites": [["Mn", "4c", 0, 0.1618, 0.25], ["Mn", "8g", 0.2438, 0.8989, 0.25], ["Ru", "4c", 0, 0.6404, 0.25]], "relaxed_in": "r²SCAN", "starting_structure": "a calculated one, made by putting other elements into a structure from the Materials Project or the Crystallography Open Database and relaxing it with the learned potential PET-OMat"}, "values": {"unscreened_plasma_energy_of_free_electrons_eV": 3.55, "least_unscreened_plasma_energy_over_polarisations_eV": 3.37, "polarisation_of_plasmon_and_onset": "along c", "lowest_plasmon_eV": 12.43, "interband_onset_eV": null, "reflectance_percent": {"450 nm": 54, "550 nm": 55, "633 nm": 54, "650 nm": 54}, "permittivity_at_633_nm": {"ε1": 4.0, "ε2": 24}, "interband_ε2": {"0.5 eV": 78, "0.75 eV": 47, "1 eV": 34, "1.25 eV": 29, "1.5 eV": 27, "2 eV": 24, "3 eV": 20, "5 eV": 8.1}, "colour_CIELAB": {"L*": 79, "a*": 1, "b*": 0, "C*": 1}, "sunlight_absorbed_by_an_opaque_piece_percent": 42, "daylight_through_a_10_nm_film_percent": 19, "width_of_hyperbolic_range_eV": 0.0, "absorption_of_a_small_sphere_in_water_um2_per_um3": {"400 to 700 nm": 12, "700 to 1350 nm": 4.8}, "mean_interband_ε2_from_800_to_2500_nm": 40}, "ground_state": {"method": "r²SCAN", "program": "dft", "energy_above_hull_meV_per_atom": 19, "magnetic_order": "ferrimagnetic"}, "notes_on_the_results": {"notes": ["The free electrons' plasma energy is 3.55 eV (3.4 along a, 3.4 along b and 3.9 along c). The plasmon is given for light polarised along c, where the crystal conducts best. That polarisation's ε₁ first rises through zero at 1.17 eV, but with an ε₂ of 30 that is too damped to count as a plasmon. The lowest zero that is sharp, or has little loss, is the plasmon at 12.43 eV.", "For light polarised along c, the ε₂ of the transitions between bands is already over 1 at 0.3 eV, the lowest energy that is looked at, so no onset is given. A clear window, in which it stays under 1 just above the plasmon, is looked for only where the plasmon lies under 5 eV.", "At 633 nm, depending on the polarisation, it reflects 56% along a, 53% along b and 54% along c, a contrast of 3 points.", "The absorption of a small sphere of it in water has no strong, clear peak between 0.5 and 5 eV, but rises to 65 μm² per μm³ by 5 eV. The sphere's plasmon needs ε₁ near −3.5 and a small ε₂.", "From 2.60 eV to 3.24 eV, ε₁ is negative for one polarisation and positive for another, and that is the widest of several such stretches. But to count as hyperbolic it has to be larger in size than ε₂ in both, and no such range is 0.05 eV wide. Within that stretch it comes nearest at 2.76 eV, where ε is −1.7 + 21i along a, 1.8 + 20i along b and −0.32 + 21i along c.", "The remaining notes are on the crystal's structure and ground state.", "The crystal's relaxation began in space group P6_3/mmc with 8 atoms in the primitive cell, and didn't keep that symmetry.", "The crystal lies 19 meV per atom above another structure of this formula, one from our own calculations in space group P4/mmm.", "A non-collinear magnetic order, of which none was calculated, is likely to be lower."]}, "run_times": {"this_property": ["r²SCAN single point with independent-particle optics (8 atoms, 768 k-points, 192-point k-mesh for the optics, 141 bands, k·p interpolation between the k-points, spin-polarised): 69 s on 16 vCPUs (AMD EPYC)."]}}